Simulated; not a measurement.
{"formula": "Ba12PtAg6", "space_group": "R-3", "property": "relaxed structure and formation energy", "method": {"name": "r²SCAN", "program": "dft", "known_error": "On alloys and other crystals with few anions or none in our tests, it missed measured formation enthalpies by 0.05 eV per atom and volumes by 1.5% on average. Its competing phases and elements may have used any of our builds. Put on one zero, their energies agreed within 0.13 meV per atom in nine of ten, but about one magnetic run in fifty ended in another state."}, "notes": ["A learned potential took the relaxation's first steps, and DFT finished it. No distortion of lower symmetry was looked for, except any that an order of spins or orbitals brings, so the crystal may be unstable against one.", "In our tests the cohesive energies of 22 transition metals missed by 0.4 eV per atom on average, and a compound carries its elements' errors in proportion.", "The states at the Fermi level are averaged over about 0.1 eV.", "A label such as Ba1 counts that element's sites, in the structure's order."], "structure": {"cell": {"a": 14.695, "c": 14.007}, "sites": [["Ba", "18f", 0.0262, 0.2121, 0.3927], ["Ba", "18f", 0.0398, 0.1947, 0.8809], ["Pt", "3a", 0, 0, 0], ["Ag", "18f", 0.0465, 0.2708, 0.6455]], "relaxed_in": "r²SCAN", "before_relaxation": {"source": "a calculated one from the Alexandria database", "space_group": "R-3", "cell": {"a": 14.861, "c": 14.036}, "sites": [["Ba", "18f", 0.0279, 0.2132, 0.3921], ["Ba", "18f", 0.0401, 0.1949, 0.8808], ["Pt", "3a", 0, 0, 0], ["Ag", "18f", 0.0466, 0.2693, 0.6447]]}}, "values": {"formation_energy_eV_per_atom": null, "cohesive_energy_eV_per_atom": 2.73, "band_gap_eV": 0.0, "states_at_fermi_level_per_eV_per_atom": 0.67, "unenhanced_sommerfeld_coefficient_mJ_per_K2_per_mol_of_atoms": 1.57, "density_g_per_cm3": 4.74, "volume_Å3_per_atom": 45.96, "magnetic_order": "antiferromagnetic", "kind_of_order_is_decided_in_this_method": false, "net_moment_μB_per_formula_unit": 0.0, "dimensions_of_bonding": 3, "is_polar": false, "nearest_neighbours_Å": {"Ba–Pt": 3.1, "Ba–Ag": 3.29}, "neighbours": {"Ba1": "4 Ag at 3.29 to 3.62 Å and 3 Ba (2 at 4.21 and 1 at 4.22 Å)", "Ba2": "1 Pt at 3.10 Å and 3 Ag (1 at 3.38, 1 at 3.47 and 1 at 3.88 Å)", "Pt": "6 Ba at 3.10 Å [octahedron, angles 86 to 94°]", "Ag": "7 Ba at 3.29 to 3.88 Å"}, "energy_above_hull_meV_per_atom": null}, "notes_on_the_results": {"notes": ["The energy above the hull has no value, since the competing phases weren't searched for spins that no one atom holds, which could lower them too. Nor were the elements, so the formation energy, which such spins could change by much of its size, has no value either.", "The magnetic order is undecided, since the lowest states are too close to rank with confidence. The spin density's absolute value adds up to 2.09 μB per formula unit, and the moments within atomic spheres, without their signs, to 0.07. Before it's relaxed, this state lies 2.5 meV per atom below the one without spin, and 2.3 on a finer k-mesh. Another pattern of the spins is too close in energy to rank, so the pattern is in doubt, and with it the bands near the Fermi level. DFT often gives a metal weak moments that the real one lacks, so this one's may not be real.", "Its bands and formation energy have no values with spin–orbit coupling, since the run with it ended with other moments than the run without, which may or may not be the coupling's doing. Those runs have no gap, with the coupling or without it."]}, "run_times": {"relaxation_and_ground_state": ["The learned potential PET-MAD, first guess at the structure, which DFT may not use (19 atoms): 7 s on 4 vCPUs (AMD EPYC).", "r²SCAN single point, 10 runs: from 10 s (19 atoms, 54 k-points, light settings) to 1.7 min (19 atoms, 54 k-points, spin-polarised, light settings) on 16 vCPUs, summing to 8.3 min.", "r²SCAN relaxation, 2 runs (19 atoms): 23 s (5×5×5 k-mesh, 2 steps) and 31 s (54 k-points, 5 steps) on 16 vCPUs (Intel Xeon).", "r²SCAN single point, 3 runs (spin-polarised): from 3.0 min (38 atoms, 4×4×4 k-mesh) to 12 min (19 atoms, 128 k-points) on 16 vCPUs (Intel Xeon), summing to 20 min.", "r²SCAN single point, 13 runs: from 40 s (19 atoms, 32 k-points, light settings) to 19 min (38 atoms, 16 k-points, spin-polarised, light settings) on 4 vCPUs (Intel Xeon), summing to 1.9 h.", "r²SCAN relaxation (38 atoms, 4×4×4 k-mesh, spin-polarised, 4 steps): 5.9 min on 16 vCPUs (Intel Xeon).", "r²SCAN single point with band energies (38 atoms, 4×4×4 k-mesh, bands at 46 k-points, spin-polarised): 4.9 min on 16 vCPUs (Intel Xeon).", "r²SCAN single point with density of states (38 atoms, 16 k-points, 128-point k-mesh for the density of states, spin-polarised): 5.0 min on 16 vCPUs (Intel Xeon).", "r²SCAN+SOC single point with density of states (38 atoms, 16 k-points, 128-point k-mesh for the density of states): 2.0 h on 16 vCPUs (Intel Xeon).", "Together these used 52 vCPU-hours."]}}